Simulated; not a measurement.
{"material": "In(101) on N-ended Ta₂N(−12−11) (ε-Fe₂N structure)", "family": "metal films on conducting carbides and nitrides", "design": {"metal": "In(101)", "substrate": "Ta2N(-12-11):N"}, "interface": "In(101) on N-ended Ta₂N(−12−11) (ε-Fe₂N structure)", "metal_structure": "body-centred tetragonal", "model": "A clean film on a clean face, at 0 K. It is strained to a common cell with at least six of its atoms to a layer, and never to a smaller one or a multiple of that, even where the two lattices match, so it usually meets the face at many different sites. The work of adhesion is the work to part them, or twice the metal's surface energy if that is less. The contact angle follows from it by the Young–Dupré equation.", "method": "r²SCAN+rVV10 with PAW at 450 eV, in the DFT code. The learned potential PET-MAD searched for the face's reconstruction and the film's placing, and DFT relaxed the lowest that it found, with the ceramic's lower half held and the film's outer layers rigid. There is no dipole correction. Each material's crystal and surface energy, and an insulator's band edges, were calculated once beforehand, and aren't among this design's timed runs.", "check_against_measurements": {"summary": "The work of adhesion was compared with published wetting, mostly read at second hand (Samsonov 1980, Xiao 1996, Nicholas 1998, Frage 2002, and others). Nearly all is of liquid drops, whose works were divided by 0.78, the median ratio of the liquids' measured tensions to the calculated surface energies. Only six pairs on these crystals were scored, too few for a verdict. Changes between Ag, Cu, Co and Ni on TiN were 0.89 J/m² off, against 1.68 for predicting none. The one change of substrate was 2.7 J/m² off, against a single doubtful angle for Co on ZrN, so the least change is supported only for a change of metal. On TiN and TiC, Ag, Cu, Co and Sn came out 0.5 to 1.2 J/m² too high. Pairs that reacted in the laboratory or were disputed were left out, though some are allowed here, such as Co on TiC. The angle was not scored, and the height is unchecked. Those six are all on the rock salt structure. Two that were found later, Cu on Mo₂C and Ag on Ti₂SnC, were missed by 0.1 and 0.2 J/m². The second was calculated to wet fully, so its value is just twice silver's surface energy. The other structures are unchecked, as are films of Sb, Bi and compounds.", "properties": {"work of adhesion": {"bar": "missed, with an error in a change of 1.30 J/m² where at most 0.45 was allowed, on 4 independent changes where 8 were needed", "least_change_taken_as_resolved": "1.5 J/m²"}}}, "warnings": ["This face's ending names its highest atoms, or an ionic crystal's highest cation, which needn't make up its whole outer plane."], "caution": "Some of these results are doubtful; see the notes after them.", "work_of_adhesion_J_per_m2": 1.03, "work_to_part_J_per_m2": 1.85, "work_to_part_before_sides_relax_J_per_m2": 2.25, "work_to_part_by_PET_MAD_J_per_m2": 1.52, "given_back_as_sides_relax_J_per_m2": {"film": 0.17, "ceramic": 0.23}, "contact_angle_degrees": 0, "metal_surface_energy_J_per_m2": 0.52, "ceramic_surface_energy_mean_of_both_faces_J_per_m2": 2.78, "first_layer_above_highest_ceramic_atom_angstrom": 1.68, "first_layer_to_nearest_ceramic_atom": {"In–Ta": {"least_angstrom": 2.88, "mean_angstrom": 3.12, "film_atoms": 11, "film_atoms_near_the_least": 10, "near_means_within_angstrom": 0.35}, "In–N": {"least_angstrom": 2.25, "mean_angstrom": 3.02, "film_atoms": 11, "film_atoms_near_the_least": 2, "near_means_within_angstrom": 0.35}}, "in_the_top_angstrom_of_a_cell_of_the_bare_face": "3 N and 2 Ta", "area_angstrom2": 102.1, "film_principal_strains": [0.0379, -0.0584], "angle_as_laid_between_film_shortest_in_plane_bond_and_face_shortest_repeat_degrees": 24.0, "k_mesh": [3, 2, 1], "crystals": ["Ta₂N is indexed in P-31m, with a = 5.279 Å, c = 4.921 Å, as DFT relaxed it. It started from the Materials Project's entry mp-1079438, which PET-MAD relaxed first."], "structure_relaxed_by_PET_MAD": {"cell_angstrom": [[-5.792, 7.075, 0.0], [-8.641, -7.075, 0.0], [0.0, 0.0, 29.301]], "elements": ["Ta", "Ta", "Ta", "Ta", "Ta", "Ta", "N", "N", "N", "N", "Ta", "Ta", "Ta", "Ta", "Ta", "Ta", "N", "N", "Ta", "Ta", "Ta", "Ta", "Ta", "Ta", "N", "N", "N", "N", "Ta", "Ta", "Ta", "Ta", "Ta", "Ta", "N", "N", "Ta", "Ta", "Ta", "Ta", "Ta", "Ta", "N", "N", "N", "N", "Ta", "Ta", "Ta", "Ta", "Ta", "Ta", "N", "N", "Ta", "Ta", "Ta", "Ta", "Ta", "Ta", "N", "N", "N", "N", "Ta", "Ta", "Ta", "Ta", "Ta", "Ta", "N", "N", "In", "In", "In", "In", "In", "In", "In", "In", "In", "In", "In", "In", "In", "In", "In", "In", "In", "In", "In", "In", "In", "In", "In", "In", "In", "In", "In", "In", "In", "In", "In", "In", "In", "In", "In", "In", "In", "In", "In", "In", "In", "In", "In", "In"], "positions_angstrom": [[-5.259, 1.602, 5.676], [-12.475, 1.602, 5.676], [-8.592, -3.21, 5.649], [-7.167, 3.865, 5.649], [-10.634, -0.716, 5.649], [-3.417, -0.716, 5.649], [-8.851, -5.278, 5.5], [-7.426, 1.796, 5.5], [-12.713, -0.562, 5.501], [-5.496, -0.562, 5.501], [-4.311, 4.387, 5.88], [-5.735, -2.687, 5.88], [-2.342, 1.981, 5.88], [-9.558, 1.981, 5.88], [-7.58, -0.298, 5.95], [-6.156, 6.776, 5.95], [-9.099, -1.542, 6.813], [-7.674, 5.533, 6.813], [-10.605, -2.775, 7.81], [-9.181, 4.3, 7.81], [-8.698, -5.167, 7.843], [-7.274, 1.908, 7.843], [-12.574, -0.433, 7.844], [-5.357, -0.433, 7.844], [-4.104, 4.486, 7.971], [-5.528, -2.589, 7.971], [-2.204, 2.166, 7.97], [-9.42, 2.166, 7.97], [-2.381, 0.018, 8.198], [-9.597, 0.018, 8.198], [-6.243, 4.736, 8.197], [-7.668, -2.338, 8.197], [-4.323, 2.368, 8.208], [-11.54, 2.368, 8.208], [-5.792, 1.166, 9.18], [-7.217, -5.908, 9.18], [-7.271, -0.043, 10.182], [-0.055, -0.045, 10.187], [-3.909, 4.67, 10.158], [-5.324, -2.415, 10.161], [-1.983, 2.334, 10.158], [-9.196, 2.33, 10.175], [-2.187, 0.195, 10.37], [-9.407, 0.196, 10.37], [-6.044, 4.892, 10.379], [-7.459, -2.185, 10.364], [-6.282, 2.758, 10.508], [-7.691, -4.316, 10.504], [-4.318, 0.389, 10.489], [-11.54, 0.396, 10.507], [-9.598, -1.946, 10.589], [-8.178, 5.125, 10.603], [-11.098, -3.165, 11.553], [-3.876, -3.172, 11.57], [-3.97, 2.67, 12.41], [-5.375, -4.416, 12.459], [-2.031, 0.362, 12.532], [-9.252, 0.297, 12.538], [-5.866, 5.01, 12.542], [-7.257, -2.073, 12.51], [-6.07, 2.871, 12.65], [-7.476, -4.204, 12.679], [-4.177, 0.608, 12.658], [-11.397, 0.583, 12.669], [-11.62, -1.51, 12.829], [-4.353, -1.482, 12.808], [-9.57, -3.936, 12.832], [-8.178, 3.094, 12.913], [-6.3, 0.776, 12.867], [-13.529, 0.758, 12.899], [-7.724, -0.47, 13.646], [-0.544, -0.449, 13.672], [-6.756, 2.563, 15.569], [-4.269, 0.629, 15.384], [-7.843, 5.398, 14.941], [-9.519, 1.236, 15.368], [-6.728, -1.009, 15.607], [-4.694, -3.137, 15.172], [-12.413, -0.154, 15.567], [-9.737, -1.931, 15.071], [-7.451, -4.246, 15.391], [-4.056, 3.916, 15.121], [-10.251, -5.276, 15.34], [-4.138, 0.442, 18.404], [-1.36, -1.354, 17.828], [-4.08, 3.652, 18.182], [-7.181, -0.516, 18.447], [-4.178, -2.743, 18.188], [-7.117, 2.657, 18.475], [-9.896, -2.071, 18.143], [-7.079, -3.91, 18.405], [-10.074, 1.136, 18.3], [-9.88, -5.315, 18.292], [-7.178, -7.299, 18.418], [-5.452, 2.884, 21.102], [-2.56, 0.954, 21.102], [-5.46, 6.1, 21.102], [-8.335, 1.598, 21.102], [-5.443, -0.332, 21.102], [-2.551, -2.261, 21.102], [-11.218, 0.311, 21.102], [-8.326, -1.618, 21.102], [-5.435, -3.548, 21.102], [-11.21, -2.904, 21.102], [-8.318, -4.834, 21.102], [-6.316, 1.217, 23.801], [-3.424, -0.713, 23.801], [-6.325, 4.432, 23.801], [-9.199, -0.07, 23.801], [-6.308, -1.999, 23.801], [-9.208, 3.146, 23.801], [-12.083, -1.356, 23.801], [-9.191, -3.286, 23.801], [-6.299, -5.215, 23.801], [-3.433, 2.503, 23.801], [-9.182, -6.501, 23.801]]}, "structure_relaxed_by_DFT": {"cell_angstrom": [[-5.792, 7.075, 0.0], [-8.641, -7.075, 0.0], [0.0, 0.0, 29.301]], "elements": ["Ta", "Ta", "Ta", "Ta", "Ta", "Ta", "N", "N", "N", "N", "Ta", "Ta", "Ta", "Ta", "Ta", "Ta", "N", "N", "Ta", "Ta", "Ta", "Ta", "Ta", "Ta", "N", "N", "N", "N", "Ta", "Ta", "Ta", "Ta", "Ta", "Ta", "N", "N", "Ta", "Ta", "Ta", "Ta", "Ta", "Ta", "N", "N", "N", "N", "Ta", "Ta", "Ta", "Ta", "Ta", "Ta", "N", "N", "Ta", "Ta", "Ta", "Ta", "Ta", "Ta", "N", "N", "N", "N", "Ta", "Ta", "Ta", "Ta", "Ta", "Ta", "N", "N", "In", "In", "In", "In", "In", "In", "In", "In", "In", "In", "In", "In", "In", "In", "In", "In", "In", "In", "In", "In", "In", "In", "In", "In", "In", "In", "In", "In", "In", "In", "In", "In", "In", "In", "In", "In", "In", "In", "In", "In", "In", "In", "In", "In"], "positions_angstrom": [[-5.259, 1.602, 5.676], [-12.475, 1.602, 5.676], [-8.592, -3.21, 5.649], [-7.167, 3.865, 5.649], [-10.634, -0.716, 5.649], [-3.417, -0.716, 5.649], [-8.851, -5.278, 5.5], [-7.426, 1.796, 5.5], [-12.713, -0.562, 5.501], [-5.496, -0.562, 5.501], [-4.311, 4.387, 5.88], [-5.735, -2.687, 5.88], [-2.342, 1.981, 5.88], [-9.558, 1.981, 5.88], [-7.58, -0.298, 5.95], [-6.156, 6.776, 5.95], [-9.099, -1.542, 6.813], [-7.674, 5.533, 6.813], [-10.605, -2.775, 7.81], [-9.181, 4.3, 7.81], [-8.698, -5.167, 7.843], [-7.274, 1.908, 7.843], [-12.574, -0.433, 7.844], [-5.357, -0.433, 7.844], [-4.104, 4.486, 7.971], [-5.528, -2.589, 7.971], [-2.204, 2.166, 7.97], [-9.42, 2.166, 7.97], [-2.381, 0.018, 8.198], [-9.597, 0.018, 8.198], [-6.243, 4.736, 8.197], [-7.668, -2.338, 8.197], [-4.323, 2.368, 8.208], [-11.54, 2.368, 8.208], [-5.792, 1.166, 9.18], [-7.217, -5.908, 9.18], [-7.267, -0.044, 10.184], [-0.049, -0.041, 10.183], [-3.905, 4.672, 10.144], [-5.322, -2.412, 10.146], [-1.98, 2.334, 10.141], [-9.201, 2.327, 10.152], [-2.173, 0.179, 10.356], [-9.392, 0.175, 10.37], [-6.051, 4.907, 10.361], [-7.474, -2.169, 10.366], [-6.259, 2.765, 10.493], [-7.672, -4.311, 10.504], [-4.311, 0.403, 10.485], [-11.535, 0.408, 10.501], [-9.614, -1.96, 10.549], [-8.188, 5.113, 10.536], [-11.102, -3.168, 11.556], [-3.878, -3.183, 11.563], [-3.979, 2.652, 12.393], [-5.393, -4.425, 12.436], [-2.011, 0.356, 12.493], [-9.24, 0.315, 12.512], [-5.87, 5.027, 12.504], [-7.266, -2.05, 12.499], [-6.052, 2.886, 12.635], [-7.481, -4.179, 12.659], [-4.149, 0.59, 12.628], [-11.382, 0.572, 12.646], [-11.668, -1.5, 12.768], [-4.387, -1.494, 12.748], [-9.581, -4.006, 12.774], [-8.146, 3.045, 12.796], [-6.308, 0.753, 12.821], [-13.55, 0.751, 12.871], [-7.758, -0.466, 13.634], [-0.59, -0.466, 13.645], [-6.866, 2.338, 15.612], [-4.668, 0.054, 15.485], [-7.976, 5.25, 14.821], [-9.769, 1.791, 15.196], [-7.646, -0.795, 15.859], [-5.575, -2.868, 15.127], [-12.346, -0.058, 15.557], [-10.049, -2.106, 15.07], [-8.089, -4.529, 15.558], [-4.48, 4.08, 15.157], [-11.042, -5.134, 15.171], [-4.25, 0.388, 18.38], [-1.586, -1.203, 17.576], [-4.156, 3.522, 18.145], [-7.351, -0.167, 18.628], [-4.355, -2.82, 17.956], [-7.279, 2.965, 18.468], [-10.068, -1.945, 18.157], [-7.288, -3.683, 18.384], [-10.397, 1.154, 18.166], [-10.015, -5.257, 18.161], [-7.424, -7.417, 18.338], [-5.532, 2.681, 21.044], [-2.64, 0.751, 21.044], [-5.54, 5.896, 21.044], [-8.415, 1.394, 21.044], [-5.523, -0.535, 21.044], [-2.631, -2.465, 21.044], [-11.298, 0.108, 21.044], [-8.406, -1.822, 21.044], [-5.515, -3.751, 21.044], [-11.29, -3.108, 21.044], [-8.398, -5.037, 21.044], [-6.396, 1.013, 23.744], [-3.504, -0.916, 23.744], [-6.405, 4.229, 23.744], [-9.279, -0.273, 23.744], [-6.388, -2.202, 23.744], [-9.288, 2.943, 23.744], [-12.163, -1.559, 23.744], [-9.271, -3.489, 23.744], [-6.379, -5.418, 23.744], [-3.513, 2.3, 23.744], [-9.262, -6.704, 23.744]]}, "work_of_adhesion_is_capped": "The calculated work to part is larger than the metal's own work of cohesion, so the work of adhesion is the latter. The work to part is the interface's, and a margin of under about 0.1 J/m² doesn't settle which would break first.", "notes_on_the_results": {"warnings": ["The first layer's atoms have moved sideways against one another by 0.7 Å in rms, so that layer has turned or rearranged under the rest of the film, and the results are for that structure. In PET-MAD this placing takes 1.52 J/m² to part, against a median of 1.51 for all 16.", "Relaxed from where they part, the two sides would give 1.91 J/m². The work to part is less, since a side lies lower when it's relaxed as it was first made."]}, "run_times": ["search of a film's placings with PET-MAD (116 atoms): 107 s on 16 vCPUs (AMD EPYC).", "r²SCAN+rVV10 relaxation of a slab, 5 runs (44 to 116 atoms): 34 to 495 s each on 16 vCPUs (AMD EPYC)."]}